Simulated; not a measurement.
{"material": "amorphous Ge₂₄Ga₁₂Se₆₄", "family": "selector and phase-change alloys", "design": {"base": "Se", "second": "Ge", "second_percent": 24, "third": "Ga", "third_percent": 12, "fourth": null, "fourth_percent": 0}, "nominal_atomic_percent": {"Ga": 12.0, "Ge": 24.0, "Se": 64.0}, "method": "A learned potential (a NEP) cooled 6 melts of about 100 atoms (starting temperature 1200 K) at 0.7 K/ps, under 0.3 GPa, and another, PET-MAD, annealed them. r²SCAN+rVV10 then relaxed each glass's atoms and volume at 0 K. The melts were cooled under a load, which was chosen to bring six trial glasses near their measured densities. So fast a quench leaves more disorder than a real glass has, and the composition may really crystallise or unmix. VASP then calculated the cells in r²SCAN+rVV10 at one k-point, without spin. A cell counts as relaxed if no force is over 0.15 eV/Å. A learned potential proposes how the ions follow a strain or a field, and directions in which it slides are pinned. That can leave one cell's modulus a fifth too high. The moduli are Voigt's averages, an upper bound. Neighbours are counted within 0.4 Å of the sum of their covalent radii but not across four-membered rings, and their means are over the atoms. The mean bond length averages each kind of bond's median. The formation energy is from the elements' crystals and molecules, whose runs had their own cutoff and k-meshes, with no correction. The electrons' responses are plain r²SCAN's. The spectrum is of independent electrons on a finer mesh, with the empty bands raised by HSE06's shift. Tauc's line is fitted where α is 100,000 to 400,000 per cm. The index is at 1550 nm, from that spectrum alone. The index leaves out the defects' absorption, below the Tauc gap or under 0.25 eV in r²SCAN. A nearly gapless cell's index can be a fifth from the others'.", "check_against_measurements": {"summary": "Against measurements on chalcogenide films and glasses, this method's mean error, and its root-mean-square error in a change, were: density 3% low and 4% (32 cases, and 1 with no value); Young's modulus 14% low and 20% (32 cases); index 7% high and 11% (18 cases); dielectric constant κ 4% high and 24% (8 cases, and 2 with no value); Tauc gap 22% low and 29% (27 cases). Over amorphous materials of all sorts, they were 1% high and 2% for 50 bond lengths, and 1% high and 13% for 53 coordination numbers. Between like materials the Tauc gap did no better than predicting no change. There were too few cases to judge dielectric constant κ. No formation energy or thermal conductivity was compared.", "properties": {"density": {"bar": "met", "least_change_taken_as_resolved": "10%"}, "Young's modulus": {"bar": "missed, with an error in a change of 20%, against a bar of 13% and 44% for predicting no change", "least_change_taken_as_resolved": "22%"}, "refractive index": {"bar": "missed, with an error in a change of 11%, against a bar of 3.5% and 22% for predicting no change", "least_change_taken_as_resolved": "13%"}, "mean bond length": {"bar": "missed, with an error in a change of 2.7% among films, against a bar of 2% and 22% for predicting no change", "least_change_taken_as_resolved": "4%"}, "mean coordination number": {"bar": "missed, with an error in a change of 13% (15% among films), against a bar of 10% and 69% for predicting no change", "least_change_taken_as_resolved": "17%"}}, "failed": {"Tauc gap, between like materials": "an error in a change of 29%, against a bar of 9% and 24% for predicting no change"}}, "remarks": ["Tauc's line is fitted to the cells' mean r²SCAN spectrum of independent electrons, raised by that much, where α is 100,000 to 400,000 cm⁻¹."], "density_g_per_cm3": {"mean": 4.405, "standard_error": 0.048, "cells": 6}, "youngs_modulus_gpa": {"mean": 21.642, "standard_error": 1.557, "cells": 6}, "refractive_index": {"mean": 2.507, "standard_error": 0.033, "cells": 4}, "static_dielectric_constant": {"mean": 9.373, "standard_error": 0.379, "cells": 4}, "tauc_gap_ev": {"mean": 1.44, "standard_error": 0.065, "cells": 4}, "mean_coordination": {"mean": 2.823, "standard_error": 0.003, "cells": 6}, "mean_bond_length_angstrom": {"mean": 2.396, "standard_error": 0.001, "cells": 6}, "formation_energy_ev_per_atom": {"mean": -0.31, "standard_error": 0.003, "cells": 6}, "reuss_lower_bound_on_youngs_modulus_gpa": 19.061, "neighbours": {"Ga": {"Se": {"number": 4.0, "median_distance_angstrom": 2.421}}, "Ge": {"Se": {"number": 3.826, "median_distance_angstrom": 2.382}}, "Se": {"Ga": {"number": 0.75, "median_distance_angstrom": 2.421}, "Ge": {"number": 1.435, "median_distance_angstrom": 2.382}, "Se": {"number": 0.036, "median_distance_angstrom": 2.387}}}, "spectrum": {"note": "Near and below the gap it includes the defect states that so fast a quench leaves.", "photon_energy_ev": [0.4, 0.9, 1.4, 1.9, 2.4, 2.9, 3.4, 3.9, 4.4], "epsilon_2": [0.0, 0.0, 0.001, 0.47, 1.839, 3.383, 4.268, 4.936, 5.953]}, "notes_on_the_results": {"remarks": ["HSE06's highest filled and lowest empty levels at Γ, which may be a defect's, lie 1.86, 1.51, 1.70, 1.74 eV apart in the cells. It puts the six levels on each side of the gap 0.57 eV further apart, on average, than r²SCAN does.", "The cells' own indices are 2.490, 2.602, 2.468, 2.466, and those cells' mean density is 4.354 g/cm³."]}, "run_times": ["melt and quench on a learned NEP in LAMMPS, and an anneal on PET-MAD-S 1.6, 6 runs (100 atoms): 1,267 to 1,441 s each on 4 vCPUs (AMD EPYC).", "r²SCAN+rVV10 relaxation in VASP, 6 runs (100 atoms): 276 to 943 s each on 16 vCPUs (AMD EPYC, Intel Xeon).", "r²SCAN response to a field in VASP, 4 runs (100 atoms): 1,833 to 2,542 s each on 16 vCPUs (AMD EPYC, Intel Xeon).", "r²SCAN+rVV10 force constants in VASP, 4 runs (100 atoms): 445 to 657 s each on 16 vCPUs (AMD EPYC, Intel Xeon).", "r²SCAN+rVV10 elastic constants in VASP, 6 runs (100 atoms): 796 to 1,487 s each on 16 vCPUs (AMD EPYC).", "HSE06 levels in VASP, 4 runs (100 atoms): 163 to 478 s each on 16 vCPUs (AMD EPYC, Intel Xeon).", "r²SCAN optical spectrum in VASP, 4 runs (100 atoms): 472 to 898 s each on 16 vCPUs (AMD EPYC)."]}